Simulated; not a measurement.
{"step": "CHCHCHCHCHO* + O* → CHCHCHCCHO* + OH*", "face": "Ir(111)", "about": "Part of a network of reactions for the thermal atomic layer deposition of Ir on itself. The slab was cut from the crystal at rev-vdW-DF2's lattice (a = 3.859 Å), and is 11.1 Å thick, with its lowest 67% of atoms held. In rev-vdW-DF2's tests of this slab with Cl, CO and an adatom, a finer k-mesh than the energies' moved an energy of adsorption by up to 0.02 eV (1.0%), a wider cell (where the site was the same) by 0.05 eV (2.3%), and more held layers by 0.06 eV (2.9%), where the percentages are of those energies' mean size.", "method": "Plane-wave PAW DFT in our DFT code. rev-vdW-DF2 made the structures and vibrations, from starts that learned potentials proposed, and r²SCAN+rVV10, optB88-vdW and RPBE are single points on those structures. optB88-vdW is close kin to rev-vdW-DF2, so their agreement shows little, and RPBE has no dispersion, so it binds large fragments too weakly. A star marks what is adsorbed. Each fragment is alone in its cell on a clean face, where a film that grows is crowded and rough. Energies are electronic, with no zero-point energy unless they say so. The slab is Ir96, with its lowest 64 atoms held, in a cell of 1.03 nm² by 27.5 Å, with a dipole correction. Its k-mesh is 2×2 shifted for structures and 3×3 shifted for energies, which are extrapolated from a Gaussian smearing of 0.2 eV. Each energy had a search for lower electronic states. rev-vdW-DF2's also tested for a magnet, and the other methods have spin only where it found one. Wavenumbers are with the slab held still, so by the reduced mass the stretch of a bond to one of its atoms is too low, by up to about half where that atom is much the lighter. Reactants and products are each at their lowest found, and apart, from runs that aren't among those timed here. Atoms count as bonded within 1.22 times the sum of their covalent radii plus 0.1 Å, and hollows of different stacking aren't told apart.", "search": "The learned potential PET-MAD began 18 scans and 40 guesses with the bonds half made, and refined the lowest, which it also tried at 24 other places. Another learned potential climbed from 32 copies of the lowest tops. DFT tried 3 of the lowest paths, and a lower one may exist. Moves between sites and conformers are taken to be faster than the step. One calculator jumped between all these structures, which is the likely cause of any warning on its trajectory's energy.", "known_errors": ["Against 15 barriers of small molecules on Ru, Rh, Ir and NiAl, derived from measurements (three are those of functionals that match molecular beams, one of them RPBE), the mean absolute error was 0.41 eV (46% of the mean size) in rev-vdW-DF2, 0.50 (55%) in r²SCAN+rVV10, 0.35 (39%) in optB88-vdW and 0.16 (18%) in RPBE. On average rev-vdW-DF2 put the 7 from the gas 0.56 eV (77%) too low, the 5 splittings on the surface 0.29 eV (31%) too low and the 3 recombinations 0.28 eV (22%) too high. In rev-vdW-DF2, 29 differences between them of over 0.2 eV (0.87 on average) were 58% off, and 86% had the right sign. So rev-vdW-DF2 missed our pass mark (0.2 eV and 25%, with differences under 50% off and 85% right in sign). RPBE met it. Trends between faces are barely tested. No measured case had a halogen, a precursor or a large ligand, or was on Mo or a silicide.", "A random 162 steps were searched again on PET-MAD alone, about three times as hard and from another seed. In rev-vdW-DF2 its top was over 0.1 eV lower (about 14% of a typical barrier) in 24, and that much higher in 11. Only 10 of the lower ones were converged saddles that lead to the products, and those were at most 0.5 eV lower.", "As a test of the program alone, VASP made r²SCAN+rVV10 single points on the same structures for 1099 steps of smaller fragments without spin. Its barriers differed from our DFT code's by a mean 0.004 eV (0.6% of their mean size), and by at most 0.03."], "outcome": "The top is a saddle that was converged on DFT's forces, with a negative curvature along its mode. DFT relaxations from its two sides gave the structures before and after it. Those could stop at 0.05 eV/Å, so either may be a shelf and no true minimum.", "top_above_the_reactants_eV": {"rev-vdW-DF2": 1.22, "r²SCAN+rVV10": 1.31, "optB88-vdW": 1.21, "RPBE": 1.16, "range": "0.15 eV, 12% of their mean size (0.10 eV without RPBE)"}, "reaction_energy_eV": {"rev-vdW-DF2": 0.05, "r²SCAN+rVV10": 0.04, "optB88-vdW": 0.06, "RPBE": -0.07, "range": "0.13 eV, of values near zero (0.02 eV without RPBE)", "signs": "differ, but only by RPBE's"}, "rates": {"about": "By transition-state theory, at kT/h over the highest in free energy of the top and the two sides, with no tunnelling, diffusion or count of equivalent paths. Where two fragments meet, a constant is per site, and is to be multiplied by both coverages. The adsorbate's atoms vibrate harmonically on a rigid slab, with imaginary modes and those under 50 cm⁻¹ raised to that, which understates the entropy of what is loosely bound.", "°C": [200, 300, 400], "forward": {"rev-vdW-DF2_zero_point_change_to_the_top_eV": -0.15, "rev-vdW-DF2_prefactor_over_the_top_at_300_°C_per_s": "2.3e+13", "log10_rate_constant_per_s": {"rev-vdW-DF2": [1.9, 3.9, 5.4], "r²SCAN+rVV10": [0.9, 3.2, 4.7], "optB88-vdW": [2.0, 4.0, 5.5], "RPBE": [2.5, 4.5, 5.9], "range": [1.6, 1.3, 1.2], "range_without_RPBE": [1.1, 0.8, 0.8]}}, "backward": {"rev-vdW-DF2_zero_point_change_to_the_top_eV": -0.13, "rev-vdW-DF2_prefactor_over_the_top_at_300_°C_per_s": "4.2e+12", "log10_rate_constant_per_s": {"rev-vdW-DF2": [1.6, 3.5, 4.9], "r²SCAN+rVV10": [0.4, 2.6, 4.1], "optB88-vdW": [1.8, 3.7, 5.0], "RPBE": [0.9, 3.0, 4.4], "range": [1.4, 1.1, 0.9], "range_without_RPBE": [1.4, 1.1, 0.9]}}}, "in_rev-vdW-DF2": {"apart": {"CHCHCHCHCHO*": "C to 2 Ir; C to 1 Ir (×4); O to 1 Ir", "O*": "O to 3 Ir", "CHCHCHCCHO*": "C to 2 Ir (×2); C to 1 Ir (×2); O to 1 Ir", "OH*": "O to 2 Ir"}, "along_the_path": {"before": {"eV_against_the_top_on_the_structures_mesh": -1.03, "parting_C7–H8_Å": 1.1, "forming_H8–O12_Å": 3.29, "bonded": "C to 2 Ir; C to 1 Ir (×4); O to 1 Ir; O to 3 Ir"}, "top": {"eV_against_the_top_on_the_structures_mesh": 0.0, "parting_C7–H8_Å": 1.33, "forming_H8–O12_Å": 1.32, "bonded": "C to 2 Ir; C to 1 Ir (×3); O to 1 Ir; O to 2 Ir"}, "after": {"eV_against_the_top_on_the_structures_mesh": -0.98, "parting_C7–H8_Å": 2.64, "forming_H8–O12_Å": 0.98, "bonded": "C to 2 Ir (×2); C to 1 Ir (×2); O to 1 Ir; O to 2 Ir"}}, "at_the_top": {"bonds_to_the_slab_Å": {"C1–Ir(s)": [2.07, 2.1], "C3–Ir(s)": [2.21], "C5–Ir(s)": [2.22], "C7–Ir(s)": [2.05], "O11–Ir(s)": [2.15], "O12–Ir(s)": [2.04, 2.1]}, "own_bonds_Å": {"C1–C3": 1.47, "C3–C5": 1.43, "C5–C7": 1.5, "C7–H8": 1.33, "C7–C9": 1.43, "C9–O11": 1.27}, "bader_charge_e": -1.11, "bader_charges_e": {"C1": -0.24, "C3": -0.07, "C5": -0.06, "C7": -0.27, "C9": 0.78, "O11": -1.04, "O12": -0.83}, "work_function_eV": {"clean": 5.75, "with_it": 4.86}, "d_band_centre_of_the_bonded_atoms_when_clean_eV": -2.13, "largest_move_of_a_slab_atom_Å": 0.19, "wavenumbers_cm-1": "1312i 134 178 203 255 291 295 328 378 381 443 478 518 545 596 639 694 734 828 878 918 925 1016 1112 1149 1184 1214 1314 1330 1352 1390 1433 2920 2969 3009 3033", "structure_Å": "C1 0.00 0.00 1.67; H2 -0.07 -0.82 2.39; C3 -0.16 1.38 2.16; H4 -1.08 1.60 2.71; C5 0.86 2.37 2.20; H6 0.59 3.31 2.71; C7 2.31 2.12 1.96; H8 2.76 3.37 2.05; C9 3.00 1.08 2.67; H10 2.80 0.95 3.75; O11 3.86 0.28 2.19; O12 2.76 4.63 1.64; Ir(s) -1.39 -0.10 0.09; Ir(s) 1.30 -0.15 0.06; Ir(s) -0.06 2.36 0.18; Ir(s) 2.68 2.22 -0.05; Ir(s) 4.05 -0.08 0.08; Ir(s) 1.38 4.72 0.07; Ir(s) 4.07 4.65 0.08"}}, "run_times": ["a search for a fragment's poses with the learned potential PET-MAD (107 atoms): 816 s on 16 vCPUs (AMD EPYC).", "a search for a step's saddles with the learned potential PET-MAD (108 atoms): 733 s on 16 vCPUs (AMD EPYC).", "rev-vdW-DF2 search for a saddle and its ends in our DFT code, with the learned potential PET-MAD choosing the steps, 2 runs (108 atoms): 1,048 to 1,133 s each on 16 vCPUs (AMD EPYC).", "rev-vdW-DF2 relaxation of a slab in our DFT code (96 atoms): 58 s on 16 vCPUs (AMD EPYC).", "rev-vdW-DF2 single point on a slab in our DFT code, with a search for lower electronic states, 3 runs (96 to 108 atoms): 30 to 576 s each on 16 vCPUs (AMD EPYC).", "r²SCAN+rVV10 single point on a slab in our DFT code, with a search for lower electronic states, 2 runs (96 to 108 atoms): 206 to 302 s each on 16 vCPUs (AMD EPYC).", "optB88-vdW single point on a slab in our DFT code, with a search for lower electronic states, 2 runs (96 to 108 atoms): 52 to 112 s each on 16 vCPUs (AMD EPYC).", "RPBE single point on a slab in our DFT code, with a search for lower electronic states, 2 runs (96 to 108 atoms): 39 to 74 s each on 16 vCPUs (AMD EPYC).", "searches for saddles and their ends with a learned potential, and not DFT (108 atoms): 19 s on one shared H100.", "rev-vdW-DF2 force constants of an adsorbate by finite differences in our DFT code, 2 runs (108 atoms): 966 to 1,030 s each on 16 vCPUs (AMD EPYC)."]}